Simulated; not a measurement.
{"formula": "BaPu2O4", "space_group": "Fd-3m", "property": "magnetic ground state among collinear orders", "method": {"name": "r²SCAN+U (U = 1 eV on Pu)", "program": "dft", "known_error": "Our tests don't give its error for the magnetic order of a compound of Np or Pu, and it can choose the wrong order, or give one to a crystal that really has none."}, "notes": ["The moments are spins alone, and a site's is that within a sphere whose radius is about 0.4 of its atom's shortest bond.", "The values with spin–orbit coupling rest on a further run, with no atom moved and the spins started along c. All the others leave it out. A small change in an actinide's spin doesn't show that the coupling matters little.", "The moments on plutonium are the spins alone, without the orbital moment, which opposes the spin and is usually as large or larger. The real moments on plutonium, and their order, may be quite different, or they may vanish. With five 5f electrons plutonium's real moment is about 1 μB at most, and with six it is zero, so a larger spin here doesn't mean a larger real moment.", "With spin–orbit coupling a gap in r²SCAN+U is usually too narrow, so it needn't be nearer the real one than the gap without."], "caution": "Some of these results are doubtful; see the notes after them.", "structure": {"origin_choice": 2, "cell": {"a": 10.278}, "sites": [["Ba", "8a", 0.125, 0.125, 0.125], ["Pu", "16d", 0.5, 0.5, 0.5], ["O", "32e", 0.2697, 0.2697, 0.2697]], "relaxed_in": "r²SCAN+U (U = 1 eV on Pu)", "starting_structure": "a calculated one from the Open Quantum Materials Database"}, "values": {"magnetic_order": "ferromagnetic", "kind_of_order_is_decided_in_this_method": true, "net_moment_μB_per_formula_unit": 10.0, "magnetisation_T": 0.86, "site_moments_μB": {"Pu": 4.43, "O": -0.04}, "with_spin_orbit": {"sizes_of_spin_moments_μB": {"Pu": 4.26}, "net_spin_moment_μB_per_formula_unit": 9.71}, "without_it_on_the_same_k_points": {"sizes_of_spin_moments_μB": {"Pu": 4.43}, "net_spin_moment_μB_per_formula_unit": 10.0}, "list_of_orders": [{"order": "parallel spins", "energy_meV_per_magnetic_atom": 0}, {"order": "spins opposed in 1/4 of the Pu–Pu pairs at 3.63 Å and half at 6.29 Å", "energy_meV_per_magnetic_atom": 3.8}, {"order": "spins opposed in 1/3 of the Pu–Pu pairs at 3.63 Å and 2/3 at 6.29 Å", "energy_meV_per_magnetic_atom": 5.1}, {"order": "spins opposed in 2/3 of the Pu–Pu pairs at 3.63 Å and 2/3 at 6.29 Å", "energy_meV_per_magnetic_atom": 9.2}]}, "ground_state": {"method": "r²SCAN+U", "program": "dft", "energy_above_hull_meV_per_atom": 0}, "notes_on_the_results": {"notes": ["By their coarse meshes of k-points, the list's energies can be several meV off.", "This is the lowest state found from five collinear starts. The list's distances and energies, per Pu, are from rougher runs with fewer k-points, on the structure relaxed from parallel spins. With the full k-points, and relaxed only where that promised a gain, the best other state lies 3.8 meV per Pu higher. The list leaves out further states, from +9.4 up.", "The electrons with a U may settle in several states, and this is the lowest that a search found in this cell."]}}